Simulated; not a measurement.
{"formula": "BaZn3ScGaO7", "space_group": "P6_3mc", "property": "surface energy and band edges", "of": {"face": "(1 1 -2 0)", "termination": "half a plane of Zn2O4, with BaZnScGaO3 at 1.54 Å beneath it as cut"}, "method": {"name": "r²SCAN on a slab, with HSE06 for the band edges that are marked so", "program": "dft", "known_error": "In our tests on ten faces, ionisation energies were on average 0.4 eV off in HSE06 and 0.8 in r²SCAN, and up to 1.1 and 1.7 too low (MgO), and seven faces' affinities 0.3 and 0.4 eV off on average, and up to 0.9 and 1.2; the surface energy is untested."}, "notes": ["The band edges are the crystal's own, and leave out the face's states in the gap.", "The cut leaves half of one plane on each side, and a face that ends in a whole plane can have very different values.", "The cut breaks 11.1 Ba–O (3.11 to 3.20 Å), 7.4 Zn–O (1.92 Å) and 3.7 Sc–O (2.21 Å) bonds per nm², for the two new faces together.", "The slab is bare and stoichiometric. A learned potential (PET-OMat) chose its cut and starting positions, from which r²SCAN relaxed it, with its middle held. A reconstruction may have been missed.", "The remaining notes are on the crystal's structure and ground state.", "The gap in r²SCAN is typically 20 to 30% too narrow, by our tests."], "structure": {"cell": {"a": 6.202, "c": 10.073}, "sites": [["Ba", "2b", "1/3", "2/3", 0], ["Zn", "6c", 0.1728, 0.8272, 0.3207], ["Sc", "2b", "1/3", "2/3", 0.6404], ["Ga", "2a", 0, 0, 0.0717], ["O", "2a", 0, 0, 0.2556], ["O", "6c", 0.1643, 0.8357, 0.5156], ["O", "6c", 0.4916, 0.5084, 0.757]], "relaxed_in": "r²SCAN", "starting_structure": "a calculated one from the Materials Project", "slab": {"atoms": 156, "thickness_A": 18.6, "surface_cell": {"a": 10.07, "b": 10.74, "gamma": 90.0}}}, "values": {"surface_energy_J_per_m2": 1.22, "ionisation_energy_eV": 6.17, "electron_affinity_eV": 3.18, "ionisation_energy_hse06_eV": 6.95, "electron_affinity_hse06_eV": 2.8, "gap_at_face_eV": 2.66, "filled_surface_states_above_valence_top_eV": 0.33, "tensile_surface_stress_averaged_over_directions_N_per_m": -0.2, "outer_atoms_move_out_from_slab_middle_A": {"O": {"least": -0.31, "greatest": -0.12}, "Zn": -0.21}}, "ground_state": {"method": "r²SCAN", "program": "dft", "energy_above_hull_meV_per_atom": 0, "magnetic_order": "none"}, "run_times": {"this_property": ["The learned potential PET-OMat, first guess at the structure, which DFT may not use (26 atoms): 8 s on 4 vCPUs (Intel Xeon).", "The learned potential PET-OMat, screening and relaxations of candidate slabs, 5 runs: from 1.8 min (at most 128 atoms, 1 face) to 8.2 min (at most 128 atoms, 9 faces) on 16 vCPUs (AMD EPYC), summing to 26 min.", "r²SCAN relaxation in a fixed cell, 2 runs (cell with vacuum): 30 s (52 atoms, 6 k-points, 8 steps) and 61 s (104 atoms, 4 k-points, 6 steps) on 16 vCPUs (AMD EPYC).", "r²SCAN single point (104 atoms, 4 k-points, cell with vacuum): 4 s on one H100 GPU.", "r²SCAN single point, 3 runs: from 16 s (26 atoms, 32 k-points) to 89 s (52 atoms, 8 k-points, cell with vacuum) on 4 vCPUs, summing to 2.2 min.", "r²SCAN single point, 2 runs (26 atoms): 16 s (567 k-points) and 1.7 min (630 k-points) on 16 vCPUs (AMD EPYC).", "r²SCAN relaxation in a fixed cell, 2 runs (cell with vacuum): 63 s (78 atoms, 6 k-points, 8 steps) and 2.1 min (156 atoms, 4 k-points, 9 steps) on 16 vCPUs (AMD EPYC).", "r²SCAN single point, 13 runs (cell with vacuum): from 20 s (78 atoms, 16 k-points) to 11 min (130 atoms, 45 k-points) on 16 vCPUs, summing to 41 min.", "r²SCAN single point, 3 runs: from 15 s to 36 s (both of those: 26 atoms, 48 k-points) on 4 vCPUs (AMD EPYC), summing to 85 s.", "r²SCAN single point with band energies, 2 runs (cell with vacuum): 68 s (78 atoms, 8 k-points, bands at 14 k-points) and 8.3 min (156 atoms, 4 k-points, bands at 12 k-points) on 16 vCPUs.", "r²SCAN single point with band energies, 2 runs (26 atoms, bands at 1 k-point): 13 s (48 k-points) and 15 s (32 k-points) on 4 vCPUs (AMD EPYC).", "HSE06 single point (26 atoms, 48 k-points): 51 s on 16 vCPUs (Intel Xeon).", "HSE06 single point, 2 runs (4 k-points, cell with vacuum): 42 s (52 atoms) and 4.2 min (104 atoms) on 16 vCPUs (AMD EPYC).", "Together these used 24 vCPU-hours and 4 s of an H100.", "These runs were for 7 cuts of its faces together."]}}